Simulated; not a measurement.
{"formula": "Sc5TiAl3", "space_group": "P6_3/mcm", "property": "orbital make-up of the electronic states", "method": {"name": "r²SCAN, with Löwdin's projections of the states", "program": "our DFT code", "known_error": "In our tests on 61 crystals, our DFT code and VASP agreed within 0.05 eV on a centre and 1 point on a share nine times in ten, but another choice of orbitals often changes a share by 10 to 60% of itself, and typically moves a centre by 0.1 eV, or by 0.3 for an early metal's d and 0.7 for a metal's p."}, "notes": ["Our DFT code projects the states on free atoms' orbitals, made orthogonal by Löwdin's method, and our own script averages over energy, so counts and shares are approximate.", "A shell's centre is the mean energy of the middle 80% of its filled states, over all its element's atoms, and its marks are the means around their 10% and 90% points. Its count includes its share of the bonds, so a formally empty shell has one too.", "Energies are from the Fermi level, and states are counted down to −17 eV. A shell may have gaps between its marks, so its centre is a mean and needn't be a level. Weight in a distant band can pull a mark far out, and the centre too.", "Densities of states are of both spins, and are converged to about 5%, except beside narrow peaks and in dips. Those at the Fermi level are averaged over about 0.1 eV, so beside a steep edge they take in its tail.", "The rest of the states lies in shells that aren't named, such as most elements' outer s, or in no orbital, as between the atoms. Most metals' empty p shells aren't projected on, so their neighbours' counts and shares take in part of that weight.", "The d shell of Sc is wide enough to take in part of the neighbours' states, so its weight in the filled states and at the Fermi level can be too high.", "The remaining notes are on the crystal's structure and ground state.", "r²SCAN can give a metal moments that are too large, or that the real one lacks, and can choose the wrong order."], "structure": {"cell": {"a": 8.398, "c": 6.074}, "sites": [["Sc", "4d", "1/3", "2/3", 0], ["Sc", "6g", 0.3174, 0, 0.25], ["Ti", "2b", 0, 0, 0], ["Al", "6g", 0.6576, 0, 0.25]], "relaxed_in": "r²SCAN", "starting_structure": "a calculated one from the Alexandria database"}, "values": {"filled_shells": {"Sc 3d": {"electrons_per_atom": 1.9, "centre_eV": -1.36, "lower_mark_eV": -3.8, "upper_mark_eV": -0.2}, "Ti 3d": {"electrons_per_atom": 2.8, "centre_eV": -1.06, "lower_mark_eV": -2.6, "upper_mark_eV": -0.5}, "Al 3p": {"electrons_per_atom": 2.8, "centre_eV": -1.87, "lower_mark_eV": -3.8, "upper_mark_eV": -0.8}}, "states_at_the_fermi_level_per_eV_per_atom": 0.85, "mean_states_per_eV_per_atom_in_ranges_from_the_fermi_level": {"−1.5 to 0 eV": 0.89, "−0.3 to 0 eV": 0.59, "0 to 0.3 eV": 1.05, "0 to 1.5 eV": 0.89}, "shares_at_the_fermi_level_percent": {"Sc 3d": 77, "Al 3p": 8, "Ti 3d": 6, "the rest": 8}, "states_at_the_fermi_level_per_eV_per_atom_of_its_element": {"Sc 3d": 1.18, "Ti 3d": 0.49, "Al 3p": 0.21}}, "ground_state": {"method": "r²SCAN", "program": "our DFT code", "energy_above_hull_meV_per_atom": 18, "magnetic_order": "antiferromagnetic"}, "notes_on_the_results": {"notes": ["Within 1.5 eV of the Fermi level the density of states, per eV and atom and averaged over about 0.1 eV, is highest (1.45) at −0.95 eV. It stays above half of that from −1.83 to −0.53 eV, which reaches beyond those 1.5 eV. Within 1.5 eV of the Fermi level it is lowest (0.30) at −0.35 eV."]}, "run_times": {"this_property": ["Our DFT code, r²SCAN single point with density of states (36 atoms, 90 k-points, 440-point k-mesh for the density of states, spin-polarised): 3.7 min on 16 vCPUs (AMD EPYC)."]}}